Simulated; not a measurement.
{"formula": "Sr14Nb6O29", "space_group": "P1", "property": "Bader charges", "method": {"name": "r²SCAN, with Bader's analysis of the density", "program": "our DFT code", "known_error": "In our tests on over 100 crystals, our DFT code's and VASP's mean charges of an element differed by 0.01 e in the median, and by about 0.3 e at most, in perchlorates, where our DFT code's match a calculation with all the electrons."}, "notes": ["Sites are numbered by element in the order of the structure's list, and are given only where an element's atoms differ by 0.05 e or more.", "A Bader charge is not an oxidation state: in a salt it's usually smaller, and in an alloy it also counts how the atoms share the space.", "Our own script averages the atoms' charges, and gives any maximum of the density on a bond between two like atoms of a non-metal or metalloid to those atoms.", "The remaining notes are on the crystal's structure and ground state.", "In a wide-gap oxide of Ti, V, Nb, Ta, Mo or W, the gap in r²SCAN is typically 0 to 15% below the measured edge of absorption, by our tests."], "caution": "The crystal's structure or ground state is in some doubt; see the notes after the results.", "values": {"mean_charges_e": {"Sr": 1.61, "Nb": 2.75, "O": -1.35}, "charges_of_unlike_sites_e": {"Nb1": 2.72, "Nb2": 2.82, "Nb3": 2.73, "Nb4": 2.71, "Nb5": 2.73, "Nb6": 2.82, "O1": -1.38, "O2": -1.2, "O3": -1.39, "O4": -1.41, "O5": -1.4, "O6": -1.3, "O7": -1.39, "O8": -1.37, "O9": -1.3, "O10": -1.26, "O11": -1.29, "O12": -1.42, "O13": -1.33, "O14": -1.29, "O15": -1.38, "O16": -1.42, "O17": -1.38, "O18": -1.35, "O19": -1.4, "O20": -1.39, "O21": -1.31, "O22": -1.32, "O23": -1.28, "O24": -1.38, "O25": -1.33, "O26": -1.29, "O27": -1.39, "O28": -1.3, "O29": -1.41}, "mean_basin_volumes_Å3": {"Sr": 17.2, "Nb": 9.9, "O": 16.1}}, "structure": {"cell": {"a": 6.013, "b": 6.001, "c": 24.527, "alpha": 87.3, "beta": 85.2, "gamma": 60.52}, "sites": [["Sr", "1a", 0, 0, 0], ["Sr", "1a", 0.0072, 0.0224, 0.8576], ["Sr", "1a", 0.1555, 1.0636, 0.5353], ["Sr", "1a", 0.2407, 1.0328, 0.3918], ["Sr", "1a", 0.3579, 0.348, 0.7596], ["Sr", "1a", 0.3349, 0.3564, 0.0257], ["Sr", "1a", 0.4938, 0.3772, 0.6133], ["Sr", "1a", 0.5151, 0.3961, 0.4709], ["Sr", "1a", 0.6158, 0.8836, 0.2366], ["Sr", "1a", 0.7125, 0.6611, 0.7815], ["Sr", "1a", 0.658, 0.6844, 0.9207], ["Sr", "1a", 0.7956, 0.7424, 0.6363], ["Sr", "1a", 0.927, 0.6932, 0.376], ["Sr", "1a", 1.003, 0.1423, 0.1579], ["Nb", "1a", 0.1595, 0.9606, 0.697], ["Nb", "1a", 0.3346, 0.3474, 0.8919], ["Nb", "1a", 0.363, 0.5188, 0.1893], ["Nb", "1a", 0.6316, 0.6655, 0.0793], ["Nb", "1a", 0.5966, 0.3721, 0.3118], ["Nb", "1a", 0.8448, 0.7229, 0.5046], ["O", "1a", 0.0381, 0.4478, 0.8468], ["O", "1a", 0.0302, 0.7588, 0.2022], ["O", "1a", 0.1015, 0.632, 0.9435], ["O", "1a", 0.0863, 0.4073, 0.4581], ["O", "1a", 0.1397, 0.6373, 0.5509], ["O", "1a", 0.022, 0.1691, 0.7589], ["O", "1a", 0.3903, 0.1067, 0.677], ["O", "1a", 0.2462, 0.1122, 0.9342], ["O", "1a", 0.3084, 0.6517, 0.109], ["O", "1a", 0.3311, 0.2319, 0.1774], ["O", "1a", 0.3658, 0.6709, 0.2682], ["O", "1a", 0.4194, 0.5853, 0.8442], ["O", "1a", 0.3854, 0.562, 0.3737], ["O", "1a", 0.475, 0.6887, 0.0146], ["O", "1a", 0.4886, 0.6318, 0.6965], ["O", "1a", 0.569, 0.0521, 0.8396], ["O", "1a", 0.5704, 0.7949, 0.4551], ["O", "1a", 0.5851, 1.0643, 0.3311], ["O", "1a", 0.6387, 0.2495, 0.9368], ["O", "1a", 0.6025, 1.025, 0.5502], ["O", "1a", 0.6494, 0.6025, 0.1608], ["O", "1a", 0.6724, 0.2544, 0.2334], ["O", "1a", 0.6738, 0.9506, 0.0676], ["O", "1a", 0.7461, 0.5044, 0.5517], ["O", "1a", 0.9374, 0.353, 0.0646], ["O", "1a", 0.9018, 0.3543, 0.3273], ["O", "1a", 1.008, 0.7375, 0.7187], ["O", "1a", 0.9727, 0.0716, 0.6346], ["O", "1a", 0.9404, 0.9518, 0.456]], "relaxed_in": "r²SCAN", "starting_structure": "a calculated one from the Materials Project"}, "ground_state": {"method": "r²SCAN", "program": "our DFT code", "energy_above_hull_meV_per_atom": 56, "magnetic_order": "none"}, "notes_on_the_results": {"notes": ["The remaining notes are on the crystal's structure and ground state.", "The crystal's relaxation moved far from the starting structure."]}, "run_times": {"this_property": ["Our DFT code, r²SCAN single point with Bader charges (49 atoms, 60 k-points): 86 s on 16 vCPUs (AMD EPYC)."]}}